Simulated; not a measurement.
{"formula": "Au2Se", "space_group": "Pn-3m", "property": "band gap under pressure", "method": {"name": "r²SCAN+rVV10, from cells of slightly less and more volume with the shape and atoms relaxed, at 0 K", "program": "dft", "known_error": "In our tests of r²SCAN on nine mostly stiff crystals without moments, the gap's dE/d ln V was on average 1.0 eV from the measured one and its dE/dP 7 meV per GPa, though a soft crystal's error per GPa can be many times that."}, "notes": ["The slopes leave out spin–orbit coupling, which can change them.", "The remaining notes are on the crystal's structure and ground state.", "The gap in r²SCAN+rVV10 is typically 20 to 30% too narrow, by our tests.", "With spin–orbit coupling a gap in r²SCAN+rVV10 is usually too narrow, so it needn't be nearer the real one than the gap without."], "caution": "The crystal's structure or ground state is in some doubt; see the notes after the results.", "values": {"gap_slope_with_pressure_meV_per_GPa": 81.5, "gap_slope_with_log_volume_eV": -5.6, "least_direct_gap_slope_with_log_volume_eV": -5.6, "hydrostatic_bulk_modulus_GPa": 68.7}, "structure": {"origin_choice": 2, "cell": {"a": 5.503}, "sites": [["Au", "4b", 0, 0, 0], ["Se", "2a", 0.25, 0.25, 0.25]], "relaxed_in": "r²SCAN+rVV10", "starting_structure": "a calculated one from the Alexandria database"}, "ground_state": {"method": "r²SCAN+rVV10", "program": "dft", "energy_above_hull_meV_per_atom": 166, "band_gap_eV": 2.16, "band_gap_with_spin_orbit_eV": 1.88, "magnetic_order": "none"}, "notes_on_the_results": {"notes": ["With 2% less and more volume (steps of 0.02 in ln V), and the shape and atoms relaxed, the pressure changes by +1.44 and −1.30 GPa, which is a bulk modulus of 68.7 GPa.", "The r²SCAN+rVV10 gap changes by +114 meV when squeezed and by −110 meV when stretched, so dE/d ln V is −5.60 eV and dE/dP is 81.5 meV per GPa.", "The gap stays direct, so the least direct gap has nearly the same slope.", "The remaining notes are on the crystal's structure and ground state.", "Another structure of this formula, one built by analogy with a form of Ag₂Se, in space group Pnma, lies 38 meV per atom below the crystal."]}, "run_times": {"this_property": ["r²SCAN+rVV10 relaxation in a fixed cell, 3 runs (6 atoms, 256 k-points, 1 step): 9 s each on 4 vCPUs (Intel Xeon), summing to 27 s.", "r²SCAN+rVV10 single point with band energies, 3 runs (6 atoms, 54 k-points, bands at 18 k-points): 7 s each on 4 vCPUs (Intel Xeon), summing to 21 s.", "Together these used 3.2 vCPU-minutes."]}}